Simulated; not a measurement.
{"formula": "BiPO4", "space_group": "P3_121", "property": "Seebeck coefficient against doping and temperature", "of": {"carriers": "holes"}, "method": {"name": "Boltzmann equation at a constant relaxation time, on r²SCAN's bands with spin–orbit coupling", "program": "The DFT code and BoltzTraP2 26.3.1", "known_error": "In our only tests with gaps over 1 eV in r²SCAN, on three oxides and TiCoSb, whose gaps reach 2.2 eV, it fell short of all 14 measured coefficients, typically by a third."}, "notes": ["BoltzTraP2 interpolated the bands from 51 k-points that symmetry leaves distinct, and misses further points near the edges by about 2 meV.", "Each mass is that of one parabolic band with as many holes and the same conductivity or Seebeck coefficient.", "The values without an axis are for grains of all orientations side by side.", "While one sign of carrier conducts, the coefficient depends on how the relaxation time changes with energy, and not on its length. The second set of values has scattering in proportion to the density of states, which in doped crystals missed measurements by more, nearly always falling short, and sometimes had the wrong sign.", "Doping only moves the Fermi level in the static crystal's bands, which is crude at 10²¹ per cm³. Phonon drag and polarons are left out, and whether the crystal can be so doped or so heated isn't calculated.", "The remaining notes are on the crystal's structure and ground state.", "A real form can lie above another if it is made at high pressure or temperature. DFT can also misrank two forms, as r²SCAN puts rutile above anatase, and hcp Co above bcc.", "With spin–orbit coupling a gap in r²SCAN is usually too narrow, so it needn't be nearer the real one than the gap without."], "caution": "Some of these results are doubtful; see the notes after them.", "structure": {"cell": {"a": 7.004, "c": 6.473}, "sites": [["Bi", "3a", 0.4847, 0, "1/3"], ["P", "3b", 0.4388, 0, "5/6"], ["O", "6c", 0.1231, 0.6237, 0.3268], ["O", "6c", 0.158, 0.3931, 0.0382]], "relaxed_in": "r²SCAN", "starting_structure": "a calculated one from the Materials Project"}, "values": {"net_doping_per_cm3": [1e+18, 1e+19, 1e+20, 1e+21], "seebeck_coefficient_microvolt_per_K": {"300 K": [708, 509, 313, 128], "600 K": [794, 595, 397, 205], "900 K": [835, 636, 438, 242]}, "seebeck_coefficient_with_scattering_by_density_of_states_microvolt_per_K": {"300 K": [635, 437, 242, 72], "600 K": [746, 548, 351, 167], "900 K": [806, 608, 410, 219]}, "seebeck_coefficient_by_axis_microvolt_per_K": {"a": {"300 K": [715, 517, 320, 132], "600 K": [790, 592, 394, 199], "900 K": [826, 628, 429, 232]}, "c": {"300 K": [690, 492, 296, 117], "600 K": [802, 604, 407, 221], "900 K": [854, 655, 457, 263]}}, "conductivity_over_relaxation_time_1e18_per_ohm_m_s": {"300 K": [0.0071, 0.07, 0.68, 5.2], "600 K": [0.004, 0.04, 0.4, 3.6], "900 K": [0.0031, 0.031, 0.3, 2.9]}, "conductivity_over_relaxation_time_by_axis_1e18_per_ohm_m_s": {"a": {"300 K": [0.0073, 0.073, 0.71, 5.7], "600 K": [0.0043, 0.043, 0.42, 3.8], "900 K": [0.0031, 0.031, 0.31, 2.9]}, "c": {"300 K": [0.0066, 0.065, 0.62, 4.3], "600 K": [0.0036, 0.036, 0.35, 3.1], "900 K": [0.0029, 0.029, 0.29, 2.8]}}, "fermi_level_below_the_valence_band_top_eV": {"300 K": [-0.16, -0.1, -0.04, 0.04], "600 K": [-0.38, -0.26, -0.14, -0.01], "900 K": [-0.61, -0.44, -0.26, -0.07]}, "conductivity_mass_in_electron_masses": {"300 K": [4.0, 4.0, 4.1, 5.4], "600 K": [7.0, 7.0, 7.1, 7.9], "900 K": [9.2, 9.2, 9.3, 9.9]}, "seebeck_mass_in_electron_masses": {"300 K": [5.3, 5.3, 5.2, 4.9], "600 K": [5.1, 5.1, 5.1, 5.0], "900 K": [4.7, 4.7, 4.7, 4.6]}, "highest_power_factor_over_relaxation_time_1e10_W_per_m_K2_s": {"300 K": 9.9, "600 K": 15, "900 K": 17}, "doping_at_that_power_factor_per_cm3": {"300 K": 5e+20, "600 K": 1e+21, "900 K": 1e+21}, "seebeck_coefficient_at_that_power_factor_microvolt_per_K": {"300 K": 184, "600 K": 205, "900 K": 242}, "gap_of_these_bands_eV": 4.1}, "ground_state": {"method": "r²SCAN", "program": "dft", "energy_above_hull_meV_per_atom": 10, "magnetic_order": "none"}, "notes_on_the_results": {"notes": ["The bands have a gap of 4.10 eV, against a gap of 4.94 eV without spin–orbit coupling.", "Within 0.3 eV of their top, the valence bands have maxima at L (3 valleys), at K (2 valleys, 0.03 eV lower) and at H (2 valleys, in one spin–orbit branch, 0.18 eV lower). Valleys with a barrier of under 15 meV between them count as one. Where the coupling parts the spins, a valley that is named for a point may lie beside it.", "The highest power factor is sought among the dopings of 10¹⁷ to 10²¹ per cm³ that give the coefficient the carriers' own sign, and leave the Fermi level within 0.5 eV of the gap. At 600 and 900 K it is still rising at one of those limits.", "The remaining notes are on the crystal's structure and ground state.", "The crystal lies 10 meV per atom above another structure of this formula, one from the Materials Project in space group P2_1/c.", "Without spin–orbit coupling, a wide gap in r²SCAN of an oxide of Bi is typically within about 10% of the measured edge of absorption."]}, "run_times": {"this_property": ["r²SCAN+SOC single point with band energies, 2 runs (18 atoms, 48 k-points): 24 s (bands at 26 k-points) and 41 s (bands at 57 k-points) on 16 vCPUs (AMD EPYC).", "BoltzTraP2, band interpolation and Boltzmann transport (18 atoms, 24 bands, 51 irreducible k-points): 5 s on 4 vCPUs (AMD EPYC).", "BoltzTraP2, band interpolation and search for valleys (18 atoms, 24 bands, 51 irreducible k-points): 2 s on 4 vCPUs (AMD EPYC).", "Together these used 18 vCPU-minutes."]}}